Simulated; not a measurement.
{"formula": "Mn2ScTaO6", "space_group": "P2_1/c", "property": "effective masses", "method": {"name": "r²SCAN+U without spin–orbit coupling or phonons, as the bare bands' conductivity masses, averaged over each edge's carriers at 300 K", "program": "The DFT code and BoltzTraP2 26.3.1"}, "notes": ["A carrier's mass is the harmonic mean over directions.", "The distance to the next band is the least at one k-point, among the states within 0.1 eV of the edge.", "Spin–orbit coupling on its heavy atoms can change the masses markedly.", "The moments are held in their order, which a real crystal may have lost at 300 K. Another order, even of nearly the same energy, can halve or double a heavy mass.", "These masses can depend strongly on the U, and with the same U two codes differed by a quarter in one of our tests. Real carriers in such a crystal may hop as small polarons, which are left out.", "Coordinates of k are in the reciprocal axes of the conventional cell.", "The remaining notes are on the crystal's structure and ground state.", "In our tests on oxides of divalent Mn or Ni, the gap in r²SCAN with a U was mostly too narrow, by up to 1.8 eV.", "r²SCAN+U can choose the wrong magnetic order, or give one to a crystal that really has none."], "caution": "Some of these results are doubtful; see the notes after them.", "structure": {"cell": {"a": 5.305, "b": 5.488, "c": 9.391, "beta": 124.33}, "sites": [["Mn", "4e", 0.2554, 0.0458, 0.7479], ["Sc", "2a", 0, 0, 0], ["Ta", "2d", 0.5, 0, 0.5], ["O", "4e", 0.1371, 0.0607, 0.2582], ["O", "4e", 0.2489, 0.6792, 0.0603], ["O", "4e", 0.3965, 0.1937, 0.069]], "relaxed_in": "r²SCAN+U (U = 1.7 eV on Mn)", "starting_structure": "a calculated one from the Alexandria database"}, "values": {"electron_mass_mₑ": 1.2, "electron_masses_by_direction_mₑ": {"at 9° from c": 0.96, "at 9° from the normal to the bc plane": 1.2, "along b": 1.4}, "electron_density_of_states_mass_mₑ": 1.3, "effective_density_of_conduction_states_at_300_K_per_cm3": 3.6e+19, "conduction_bottom_at": "Γ", "distance_to_the_next_conduction_band_of_its_spin_eV": 0.2, "hole_mass_mₑ": 4.5, "hole_masses_by_direction_mₑ": {"at 6° from the normal to the ab plane": 2.5, "at 6° from a": 6.7, "along b": 7.8}, "hole_density_of_states_mass_mₑ": 4.6, "effective_density_of_valence_states_at_300_K_per_cm3": 2.4e+20, "valence_top_at": "zone-boundary point k = (0.5, 0.5, −0.5)", "distance_to_the_next_valence_band_of_its_spin_eV": 0.03}, "ground_state": {"method": "r²SCAN+U", "program": "dft", "energy_above_hull_meV_per_atom": 25, "magnetic_order": "antiferromagnetic"}, "notes_on_the_results": {"notes": ["The remaining notes are on the crystal's structure and ground state.", "Another structure of this formula, one from our own calculations in space group R3, lies 23 meV per atom below the crystal."], "on_the_method": {"known_error": "We have no test on magnets or on bands as narrow as its holes', whose masses depend strongly on the functional and the U, and whose real carriers often hop as small polarons."}}, "run_times": {"this_property": ["r²SCAN+U single point with band energies, 5 runs (20 atoms, 200 k-points, spin-polarised): from 39 s (bands at 269 k-points) to 72 s (bands at 320 k-points) on 16 vCPUs (AMD EPYC), summing to 4.6 min.", "BoltzTraP2, band interpolation and Boltzmann transport (20 atoms, 16 bands, 647 irreducible k-points): 17 s on 4 vCPUs (AMD EPYC).", "Together these used 74 vCPU-minutes."]}}